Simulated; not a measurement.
{"formula": "PtGeS", "space_group": "Pca2_1", "property": "Pockels effect", "method": {"name": "r²SCAN perturbation theory for χ⁽²⁾, the Raman tensors, the Born charges and the vibrations at Γ, in a clamped cell at 0 K and at low optical frequency", "program": "The DFT code, with our own scripts for combining those by Veithen, Gonze and Ghosez's formula", "known_error": "In our tests on three crystals whose gaps in r²SCAN are under 1.5 eV, CdSe's r was 0.9 times the measured one, GaAs's 1.4 times, and CuCl's had the wrong sign."}, "notes": ["r is in Voigt's notation, with x, y and z along a, b and c. Symmetry gives the entries that aren't listed, and all change sign in the inverted crystal.", "Each largest value is over all polarisations of the light and directions of the field. The field's sense, which isn't given, is the one that makes r positive, and its parts' signs follow that.", "A field E changes the refractive index n by −n³rE/2.", "The values leave out spin–orbit coupling."], "structure": {"cell": {"a": 5.896, "b": 5.936, "c": 5.868}, "sites": [["Pt", "4a", 0.003, 0.2498, 0], ["Ge", "4a", 0.1132, 0.1317, 0.3864], ["S", "4a", 0.1136, 0.637, 0.1109]], "relaxed_in": "r²SCAN", "starting_structure": "a calculated one from the Materials Project"}, "values": {"largest_r_pm_per_V": 0.55, "largest_n3r_pm_per_V": 35.7, "largest_n3r_over_the_permittivity_along_the_field_pm_per_V": 1.62, "of_the_largest_r": {"light_polarised": "along c", "field": "along c", "electrons_part_pm_per_V": 0.93, "ions_part_pm_per_V": -0.38, "clamped_permittivity_along_the_field": 22.3, "vibrations_that_give_most": [{"frequency_cm-1": 224, "part_pm_per_V": -0.4, "kinetic_energy": "79% on Ge, 11% on Pt and 10% on S"}, {"frequency_cm-1": 110, "part_pm_per_V": 0.18, "kinetic_energy": "75% on Pt and 20% on Ge"}]}, "of_the_largest_n3r_over_the_permittivity": {"light_polarised": "at θ = 20° from z and φ = 90° from x", "field": "at θ = 33° from z and φ = −90° from x", "refractive_index": 4.001, "r_pm_per_V": 0.54, "electrons_part_pm_per_V": 0.77, "ions_part_pm_per_V": -0.23, "clamped_permittivity_along_the_field": 21.3, "vibrations_that_give_most": [{"frequency_cm-1": 224, "part_pm_per_V": -0.3, "kinetic_energy": "79% on Ge, 11% on Pt and 10% on S"}, {"frequency_cm-1": 110, "part_pm_per_V": 0.16, "kinetic_energy": "75% on Pt and 20% on Ge"}]}, "r_pm_per_V": {"r33": 0.55, "r51": -0.38, "r42": -0.36, "r13": -0.16, "r23": 0.03}, "electrons_parts_pm_per_V": {"r33": 0.93, "r51": -0.33, "r42": -0.34, "r13": -0.34, "r23": -0.35}, "ions_parts_pm_per_V": {"r33": -0.38, "r51": -0.04, "r42": -0.02, "r13": 0.18, "r23": 0.38}, "refractive_indices_for_light_polarised": {"along a": 3.981, "along b": 3.933, "along c": 4.01}}, "ground_state": {"method": "r²SCAN", "program": "dft", "energy_above_hull_meV_per_atom": 0, "magnetic_order": "none"}, "notes_on_the_results": {"notes": ["The electrons' response keeps r²SCAN's own gap, which is about 1.4 eV on its k-mesh, though a mesh can miss the band edges. The cell is clamped, as above its acoustic resonances, so the part that a piezoelectric strain adds is left out.", "The product n³r is largest for about the same light and field as r.", "The remaining notes are on the crystal's structure and ground state.", "At its size, the gap in r²SCAN is typically 20 to 40% too narrow, by our tests, and can be under half the real one."]}, "run_times": {"this_property": ["r²SCAN DFPT Raman tensors and χ⁽²⁾ with their ground state (12 atoms, 4×4×4 k-mesh, 8×8×8 k-mesh for the density and further k-points of its own for the field's response): 7.6 min on 16 vCPUs (AMD EPYC).", "r²SCAN DFPT Γ-point phonons, permittivity and Born charges with their ground state (12 atoms, 96 k-points, further k-points of its own for the field's response): 83 s on 16 vCPUs (AMD EPYC).", "Together these used 2.4 vCPU-hours."]}}